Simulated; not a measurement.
{"formula": "CsKNa2I4", "space_group": "P2/m", "property": "Bader charges", "method": {"name": "r²SCAN+rVV10, with Bader's analysis of the density", "program": "our DFT code", "known_error": "In our tests on over 100 crystals, our DFT code's and VASP's mean charges of an element differed by 0.01 e in the median, and by about 0.3 e at most, in perchlorates, where our DFT code's match a calculation with all the electrons."}, "notes": ["A Bader charge is not an oxidation state: in a salt it's usually smaller, and in an alloy it also counts how the atoms share the space.", "Our own script averages the atoms' charges, and gives any maximum of the density on a bond between two like atoms of a non-metal or metalloid to those atoms.", "The values leave out spin–orbit coupling.", "The remaining notes are on the crystal's structure and ground state.", "The gap of a halide in r²SCAN+rVV10 is typically 25 to 35% too narrow, by our tests.", "With spin–orbit coupling a gap in r²SCAN+rVV10 is usually too narrow, so it needn't be nearer the real one than the gap without."], "values": {"mean_charges_e": {"Cs": 0.79, "K": 0.83, "Na": 0.87, "I": -0.84}, "mean_basin_volumes_Å3": {"Cs": 39.2, "K": 24.0, "Na": 10.8, "I": 59.9}}, "structure": {"cell": {"a": 8.357, "b": 4.781, "c": 8.602, "beta": 108.61}, "sites": [["Cs", "1a", 0, 0, 0], ["K", "1e", 0.5, 0.5, 0], ["Na", "1f", 0, 0.5, 0.5], ["Na", "1g", 0.5, 0, 0.5], ["I", "2m", 0.2508, 0, 0.7178], ["I", "2n", 0.2754, 0.5, 0.2916]], "relaxed_in": "r²SCAN+rVV10", "starting_structure": "a calculated one from the Alexandria database"}, "ground_state": {"method": "r²SCAN+rVV10", "program": "our DFT code", "energy_above_hull_meV_per_atom": 42, "magnetic_order": "none"}, "run_times": {"this_property": ["Our DFT code, r²SCAN+rVV10 single point with Bader charges (8 atoms, 120 k-points): 35 s on 4 vCPUs (Intel Xeon)."]}}